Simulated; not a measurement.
{"formula": "Li7TaO6", "space_group": "R3", "property": "point defect", "of": {"defect": "interstitial Li"}, "method": {"name": "HSE06 supercell at one k-point, with the atoms held where r²SCAN left them after a search in PBEsol, and corrected for its size", "program": "VASP 6.6.1, with our DFT code for the band gap and the permittivities, and pydefect 0.10.1 for the correction", "known_error": "This sort of defect wasn't checked systematically, but donors' levels deeper than 0.1 eV were 0.3 eV from measured ones on average, and anion vacancies' 0.5 eV."}, "notes": ["Charges from +1 to −1 were calculated, in a supercell of 84 atoms whose images lie 9.7 Å apart. There, at one mean-value k-point, away from Γ, VASP relaxed six defect structures with PBEsol, and then, with r²SCAN, the best at each charge that the defect held. A relaxation stops, often at its first step in the second functional, once it is predicted to gain under 4 meV more in the first or 8 meV in the second, and that gain is counted. One that runs out of steps may have up to 50 meV left. The size correction (after Kumagai and Oba) uses a static permittivity of 11.4 to 14.2 by axis.", "Only its likeliest places were calculated, so a lower one may have been missed. Only the nearest neighbours are listed, so longer bonds may be left out.", "In such a compound of Ta, HSE06's gap may be too wide as well as too narrow, and the levels' depths err with it.", "The remaining notes are on the crystal's structure and ground state.", "In a wide-gap oxide of Ti, V, Nb, Ta, Mo or W, the gap in r²SCAN is typically 0 to 15% below the measured edge of absorption, by our tests."], "values": {"host_band_gap_eV": 6.1, "stable_charges": [1, 0], "further_charges_may_be_stable": true, "transition_levels": [{"charges": "+1/0", "above_valence_band_eV": 5.39, "below_conduction_band_eV": 0.71}]}, "structure": {"cell": {"a": 5.516, "c": 14.574}, "sites": [["Li", "3a", 0, 0, 0], ["Li", "9b", 0.0059, 0.3893, 0.4619], ["Li", "9b", 0.0163, 0.7291, 0.564], ["Ta", "3a", 0, 0, 0.3475], ["O", "9b", 0.0487, 0.6766, 0.0949], ["O", "9b", 0.0555, 0.3539, 0.932]], "relaxed_in": "r²SCAN", "starting_structure": "a calculated one from the Materials Project"}, "ground_state": {"method": "r²SCAN", "program": "our DFT code", "energy_above_hull_meV_per_atom": 35, "magnetic_order": "none"}, "notes_on_the_results": {"notes": ["VASP then ran HSE06 on two of the defect's structures and on the perfect cell, with the atoms held. Those are the states that were stable in r²SCAN or might become so, and the hybrid hasn't tested any other charge. The valence-band top is the perfect cell's highest level, moved by r²SCAN's step from its k-point to the true top, and the gap of 6.1 eV is HSE06's by our DFT code. These values leave out spin–orbit coupling, which narrows the ground state's gap by 0.05 eV.", "As the Fermi level rises through the gap, the defect's charge goes from +1 to 0. (+1/0) lies 5.39 eV above the valence-band top and 0.71 eV below the conduction-band bottom. No negative state was found to be stable in the gap (but no starting structure put a second electron into the first one's distortion).", "Counting from the valence-band top, the study from r²SCAN's energies, in the same gap, has (+1/0) at 4.68 eV. That study's energy at a charge of 0 isn't plain r²SCAN's, whose self-interaction tends to spread a carrier. The trapped electron's energy is taken from its orbital, as calculated in the same structure without that carrier.", "At a charge of +1, it has 6 O at 2.10 to 2.41 Å and 6 Li at 2.43 to 2.56 Å. At a charge of 0, with one unpaired electron and 87% of the atoms' spin on one Ta, it has 5 O at 2.00 to 2.43 Å and 1 Li at 2.34 Å.", "With self-interaction taken out, the study in r²SCAN traps an electron 1.42 eV from the conduction-band bottom, at a charge of 0. Methods can differ by half an eV or more on such a carrier, even on one structure."]}, "run_times": {"this_property": ["Our DFT code, HSE06 single point with band energies (14 atoms, 50 k-points, bands at 4 k-points): 29 s on 16 vCPUs (AMD EPYC).", "Our DFT code, r²SCAN single point with band energies (14 atoms, 196 k-points, bands at 4 k-points): 10 s on 4 vCPUs (AMD EPYC).", "Our DFT code, r²SCAN DFPT Γ-point phonons, permittivity and Born charges with their ground state (14 atoms, 4×4×4 k-mesh, further k-points of its own for the field's response): 13 s on 16 vCPUs (AMD EPYC).", "pydefect, finite-size charge corrections, 11 runs: 2 to 3 s each on 4 vCPUs, summing to 23 s.", "Its runs, timed or not, include those on the perfect crystal, and the semilocal search for the defect's structures."]}}